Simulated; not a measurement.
{"formula": "Zr8Sn", "space_group": "I4/mmm", "property": "plasma frequency and Fermi velocity", "method": {"name": "r²SCAN", "program": "The DFT code and BoltzTraP2 26.3.1", "known_error": "In our tests on 28 metals, its plasma frequencies missed the measured ones by 13% in the median and were mostly too high, most of all in the magnets Fe and FeSn, at 1.7 and 2.6 times the measured."}, "notes": ["BoltzTraP2 interpolated the bands from 692 irreducible k-points. The sums over the Fermi surface are at 300 K, without spin–orbit coupling. The plasma frequency is Drude's, unscreened. All electrons are taken to have one mean free path λ, which isn't calculated. Correlations that make electrons heavier are left out."], "structure": {"cell": {"a": 9.738, "c": 4.348}, "sites": [["Zr", "8h", 0.3351, 0.3351, 0], ["Zr", "8i", 0.332, 0, 0], ["Sn", "2a", 0, 0, 0]], "relaxed_in": "r²SCAN", "starting_structure": "a calculated one from the Alexandria database"}, "values": {"plasma_frequency_eV": 3.04, "rms_fermi_velocity_1e5_m_per_s": 2.88, "resistivity_times_mean_free_path_1e-16_ohm_m2": 16.8, "lowest_plasma_frequency_eV": 2.88, "highest_plasma_frequency_eV": 3.11, "resistivity_times_mean_free_path_along_best_axis_1e-16_ohm_m2": 16.4, "resistivity_times_mean_free_path_along_worst_axis_1e-16_ohm_m2": 17.5}, "ground_state": {"method": "r²SCAN", "program": "dft", "energy_above_hull_meV_per_atom": 33, "magnetic_order": "none"}, "notes_on_the_results": {"notes": ["The plasma frequency is 3.11 eV in the ab plane and 2.88 along c, with a root mean square of 3.04. On their own k-mesh, these sums have 0.97 states per eV and atom at the Fermi level.", "The resistivity times λ is 16.4 × 10⁻¹⁶ Ω m² in the ab plane and 17.5 along c, with a harmonic mean of 16.8."]}, "run_times": {"this_property": ["r²SCAN single point with band energies (9 atoms, 320 k-points, bands at 48 k-points): 19 s on 4 vCPUs (AMD EPYC).", "r²SCAN single point with band energies, 6 runs (9 atoms, 320 k-points): from 6 s (bands at 110 k-points) to 21 s (bands at 692 k-points) on 16 vCPUs (AMD EPYC), summing to 85 s.", "BoltzTraP2, band interpolation and Boltzmann transport, 4 runs (9 atoms): from 3 s (8 bands, 48 irreducible k-points) to 6 s (9 bands, 692 irreducible k-points) on 4 vCPUs (AMD EPYC), summing to 17 s.", "Together these used 25 vCPU-minutes."]}}